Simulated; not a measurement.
{"formula": "Zr5Ni", "space_group": "P4/mmm", "property": "plasma frequency and Fermi velocity", "method": {"name": "r²SCAN", "program": "The DFT code and BoltzTraP2 26.3.1", "known_error": "In our tests on 28 metals, its plasma frequencies missed the measured ones by 13% in the median and were mostly too high, most of all in the magnets Fe and FeSn, at 1.7 and 2.6 times the measured."}, "notes": ["BoltzTraP2 interpolated the bands from 1024 irreducible k-points. The sums over the Fermi surface are at 300 K, without spin–orbit coupling. The plasma frequency is Drude's, unscreened. All electrons are taken to have one mean free path λ, which isn't calculated. Correlations that make electrons heavier are left out."], "values": {"plasma_frequency_eV": 3.79, "rms_fermi_velocity_1e5_m_per_s": 3.45, "resistivity_times_mean_free_path_1e-16_ohm_m2": 12.9, "lowest_plasma_frequency_eV": 2.66, "highest_plasma_frequency_eV": 4.24, "resistivity_times_mean_free_path_along_best_axis_1e-16_ohm_m2": 10.3, "resistivity_times_mean_free_path_along_worst_axis_1e-16_ohm_m2": 26.0}, "structure": {"cell": {"a": 3.207, "c": 12.167}, "sites": [["Zr", "1a", 0, 0, 0], ["Zr", "2g", 0, 0, 0.3682], ["Zr", "2h", 0.5, 0.5, 0.1878], ["Ni", "1d", 0.5, 0.5, 0.5]], "relaxed_in": "r²SCAN", "starting_structure": "a calculated one from the Alexandria database"}, "ground_state": {"method": "r²SCAN", "program": "dft", "energy_above_hull_meV_per_atom": 61, "magnetic_order": "none"}, "notes_on_the_results": {"notes": ["The plasma frequency is 4.24 eV in the ab plane and 2.66 along c, with a root mean square of 3.79. On their own k-mesh, these sums have 0.96 states per eV and atom at the Fermi level.", "The resistivity times λ is 10.3 × 10⁻¹⁶ Ω m² in the ab plane and 26.0 along c, with a harmonic mean of 12.9."]}, "run_times": {"this_property": ["r²SCAN single point with band energies, 2 runs (6 atoms, 392 k-points): 6 s (bands at 72 k-points) and 8 s (bands at 168 k-points) on 4 vCPUs (AMD EPYC).", "r²SCAN single point with band energies, 5 runs (6 atoms, 392 k-points): from 10 s to 16 s (both of those: bands at 320 k-points) on 16 vCPUs (AMD EPYC), summing to 62 s.", "BoltzTraP2, band interpolation and Boltzmann transport, 4 runs (6 atoms, 8 bands): from 4 s (72 irreducible k-points) to 9 s (1,024 irreducible k-points) on 4 vCPUs (AMD EPYC), summing to 23 s.", "Together these used 19 vCPU-minutes."]}}